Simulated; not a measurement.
{"formula": "Ti2CoNiPt2Al2", "space_group": "P-4m2", "property": "electric field gradients and quadrupole couplings", "method": {"name": "r²SCAN", "program": "dft", "known_error": "These runs use the DFT code's usual PAW data, as the ground state did."}, "notes": ["The gradients are for atoms at rest. Vzz is the tensor's principal value of largest size. A coupling is the size of eQVzz/h, for the isotope's tabulated quadrupole moment Q (Stone, IAEA, INDC(NDS)-0833, 2021). A site's number counts its element's sites in the structure's order.", "Spin–orbit coupling is left out, which can move the gradients at and beside Pt. In our tests it moved some heavy elements' by next to nothing, and Bi's in Bi₂Se₃ by over half.", "The remaining notes are on the crystal's structure and ground state.", "r²SCAN can give a metal moments that are too large, or that the real one lacks, and can choose the wrong order."], "caution": "Some of these results are doubtful; see the notes after them.", "values": {"sites": {"Ti": {"Vzz_1e21_V_per_m2": 0.37, "asymmetry": 0.09, "isotope": "49Ti", "quadrupole_coupling_size_MHz": 2.18, "highest_NQR_line_MHz": 0.467}, "Co": {"Vzz_1e21_V_per_m2": -0.45, "asymmetry": 0.19, "isotope": "59Co", "quadrupole_coupling_size_MHz": 4.6, "highest_NQR_line_MHz": 0.982}, "Ni": {"Vzz_1e21_V_per_m2": null}, "Pt1": {"Vzz_1e21_V_per_m2": 5.64, "asymmetry": 0.1, "Vzz_axis": "along c"}, "Pt2": {"Vzz_1e21_V_per_m2": -5.27, "asymmetry": 0.06, "Vzz_axis": "along c"}, "Al": {"Vzz_1e21_V_per_m2": -0.14, "asymmetry": 0.9, "isotope": "27Al", "quadrupole_coupling_size_MHz": 0.509, "highest_NQR_line_MHz": 0.137}}}, "structure": {"cell": {"a": 4.311, "c": 5.994}, "sites": [["Ti", "2g", 0, 0.5, 0.2524], ["Co", "1a", 0, 0, 0], ["Ni", "1c", 0.5, 0.5, 0.5], ["Pt", "1b", 0.5, 0.5, 0], ["Pt", "1d", 0, 0, 0.5], ["Al", "2g", 0, 0.5, 0.75]], "relaxed_in": "r²SCAN", "starting_structure": "a calculated one from the Open Quantum Materials Database"}, "ground_state": {"method": "r²SCAN", "program": "dft", "energy_above_hull_meV_per_atom": 0, "magnetic_order": "antiferromagnetic", "kind_of_order_is_decided_in_this_method": false}, "notes_on_the_results": {"notes": ["In 10²¹ V/m², Vzz comes out as +0.31 (asymmetry 0.70) at Ni. That isn't given as a value, since it changes much with the k-points.", "By Löwdin's projections in the DFT code, Pt1's d orbitals hold 8.92 electrons, and dxy + dx²−y² − (dxz + dyz)/2 − dz² is −0.02, with z along the axis of Vzz; Pt2's d orbitals hold 8.93 electrons, and dxy + dx²−y² − (dxz + dyz)/2 − dz² is +0.03, with z along the axis of Vzz. These counts move charge from anions to cations, so they compare only between sites with like neighbours, and to about 0.03 electron. A positive imbalance makes Vzz more positive, but uneven p orbitals, which aren't counted, often outweigh it.", "The gradient at Pt1 and Pt2 is what is left of large parts that cancel.", "At Ti, Co and Al, a coarser mesh of k-points may change the gradient by up to a quarter, or by 0.04 × 10²¹ V/m² where it is small.", "We haven't compared a gradient at Pt1 and Pt2 with measurement, so the known error doesn't cover it.", "The gradients are those of the magnetic state, whose order, uneven filling of the orbitals or slight distortion can give a site a gradient or an asymmetry that the structure's symmetry forbids. Where it makes a site's atoms differ, the largest is given. Vzz runs from +0.23 to +0.37 at Ti. An NQR line leaves out the hyperfine field of that order, which would split it.", "Where the asymmetry is near 1, Vzz's sign and axis say little.", "The remaining notes are on the crystal's structure and ground state.", "The magnetic order is undecided, since the lowest states are too close to rank with confidence."]}, "run_times": {"this_property": ["r²SCAN single point with electric field gradients (16 atoms, 864 k-points, spin-polarised): 85 s on 16 vCPUs (AMD EPYC).", "r²SCAN single point with electric field gradients on a coarser k-mesh as a check (16 atoms, 384 k-points, spin-polarised): 5.5 min on 4 vCPUs (Intel Xeon).", "r²SCAN single point (16 atoms, 384 k-points, spin-polarised): 32 s on 16 vCPUs (AMD EPYC).", "Together these used 53 vCPU-minutes."]}}